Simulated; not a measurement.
{"formula": "NdB6", "space_group": "Pm-3m", "property": "relaxed structure and ground state", "method": {"name": "r²SCAN+D4", "program": "our DFT code", "in_general": "The crystal is relaxed with density functional theory in our DFT code, a plane-wave PAW code, using r²SCAN+D4, with spin. That is r²SCAN, a meta-GGA functional, with the D4 correction for dispersion forces. DFT starts from a learned potential's guess (PET-MAD or PET-OMat) where that lies near the starting structure, and from the starting structure too where the guess goes far. A few collinear magnetic orders are tried wherever a moment survives, and the relaxation keeps the starting symmetry unless such an order lowers it. All this is at 0 K, for perfectly ordered crystals, without zero-point energy, spin–orbit coupling or a Hubbard U. D4 adds an attraction between pairs of atoms, whose strength goes by their elements, their numbers of neighbours and their estimated charges, and a term for triples. For many elements the pairs' strength can change abruptly with the number of neighbours, which put steps of up to 40 meV per atom in the energies of their measured crystals as we scaled the cells. Such steps turned up with Be, Na, Mg, K, Ca, Cr, Mn, Fe, Co, Ni, Rb, Sr, Tc, Ru, Pd, In, Sn, Cs, Ba, Eu, Re, Os, Tl and Pb, though seldom with some of them. Smaller ones, of up to about 7 meV per atom, also turned up with some of the other elements, most often Mo and W.", "caveats": ["Holding 4f in the core leaves false steps in formation energy. Beyond La's own error against measurement, our sesquioxides in plain r²SCAN are bound too weakly by 0.4 eV for each Pr, 0.25 for Nd and 0.1 for Sm, and too strongly by up to 0.1 for Tb to Er and 0.2 for Tm.", "The steps are smaller in alloys. The energy above competing phases mostly cancels these steps. A frozen 4f shell overstates the lanthanides' contraction. In our r²SCAN tests against measured cells, insulators' volumes were typically 2% too large with Pr or Nd and 1 to 2% too small with Dy to Tm, against 0.5% too large with Y, La or Lu.", "Our PAW files hold the 4f electrons of Nd in the core, as those of a trivalent ion, so its 4f moments and levels are left out unless a method treats that shell by name."]}, "notes": ["Nd is calculated as trivalent, with its 4f electrons held in the core, so their moment and levels are left out. Its PAW file is pslibrary's, regenerated by Quantum ESPRESSO 7.5's atomic code with an added f projector that was set by agreement with VASP.", "Holding 4f in the core leaves false steps in formation energy. Beyond La's own error against measurement, our sesquioxides in plain r²SCAN are bound too weakly by 0.4 eV for each Pr, 0.25 for Nd and 0.1 for Sm, and too strongly by up to 0.1 for Tb to Er and 0.2 for Tm. Gd's and Lu's, with 4f in the valence, are 0.15 and 0.2 too weak on that scale. The steps are smaller in alloys. The energy above competing phases mostly cancels these steps. A frozen 4f shell overstates the lanthanides' contraction. In our r²SCAN tests against measured cells, insulators' volumes were typically 2% too large with Pr or Nd and 1 to 2% too small with Dy to Tm, against 0.5% too large with Y, La or Lu."], "structure": {"cell": {"a": 4.117}, "sites": [["Nd", "1a", 0, 0, 0], ["B", "6f", 0.1997, 0.5, 0.5]], "relaxed_in": "r²SCAN+D4", "starting_structure": "a measured one from the Crystallography Open Database", "before_relaxation": {"space_group": "Pm-3m", "cell": {"a": 4.128}, "sites": [["Nd", "1a", 0, 0, 0], ["B", "6f", 0.207, 0.5, 0.5]]}}, "values": {"volume_Å3_per_atom": 9.97, "density_g_per_cm3": 4.97, "formation_energy_eV_per_atom": -0.552, "band_gap_eV": 0.0, "magnetic_order_without_4f_moments": "none"}, "measured": ["Measured at an unlisted temperature: a = 4.128 Å (Blum and Bertaut, Acta Crystallographica 7, 81, 1954; COD 2311004). The relaxed volume is 0.8% smaller. In the measured cell, the relaxed fractional coordinates put every atom within 0.03 Å of its measured place."], "notes_on_the_results": {"notes": ["Relaxed NdB₆: space group Pm-3m, 7 atoms in the primitive cell, 9.97 Å³ per atom, 4.97 g/cm³", "Neighbours: Nd has 24 B at 3.03 Å. B has 5 B (1 at 1.64 and 4 at 1.75 Å) and 4 Nd at 3.03 Å.", "Formation energy: −0.552 eV per atom, from double hcp Nd (space group P6_3/mmc) and α-rhombohedral B (space group R-3m).", "Magnetism: no moments survive from a start with parallel spins. Nd's 4f moment is left out, since its 4f electrons are held in the core.", "Band gap (r²SCAN+D4): none, so it is a metal. The density of states at the Fermi level, averaged over about 0.1 eV, is 0.10 per eV per atom."]}, "run_times": {"this_calculation": ["Our DFT code, r²SCAN+D4 single point, 4 runs (7 atoms): from 2 s (1,372 k-points) to 4 s (128 k-points, spin-polarised) on 4 vCPUs (AMD EPYC), summing to 11 s.", "Our DFT code, r²SCAN+D4 relaxation (7 atoms, 9×9×9 k-mesh, 4 steps): 7 s on 4 vCPUs (AMD EPYC).", "Our DFT code, r²SCAN+D4 single point with band energies (7 atoms, 686 k-points, bands at 118 k-points): 3 s on 4 vCPUs (AMD EPYC).", "Together these used 84 vCPU-seconds."]}}